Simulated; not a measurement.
{"step": "Ru(acac)2(CO)2* → Ru(acac)(CO)2* + acac*", "covered_by": "Al*, 24 in the cell, or 14.9 a nm²", "abbreviations": {"acac": "acetylacetonate, C5H7O2"}, "face": "RuAl(100)", "about": "Part of a network of reactions for the thermal atomic layer deposition of RuAl on itself. The slab was cut from the crystal at rev-vdW-DF2's lattice (a = 2.993 Å), and is 8.8 Å thick, with its lowest 57% of atoms held and Al outermost. In rev-vdW-DF2 it had the lowest surface energy of 8 endings of 5 low-index faces that aren't polar, each in its smallest cell, at chemical potentials midway between those of the film's equilibria with its two neighbouring solids. In rev-vdW-DF2's tests of this slab with Cl, CO and an adatom, a finer k-mesh than the energies' moved an energy of adsorption by up to 0.02 eV (0.9%), a wider cell (where the site was the same) by 0.02 eV (0.9%), and more held layers by 0.02 eV (1.2%), where the percentages are of those energies' mean size.", "method": "Plane-wave PAW DFT in our DFT code. rev-vdW-DF2 made the structures and vibrations, from starts that learned potentials proposed, and r²SCAN+rVV10, optB88-vdW and RPBE are single points on those structures. optB88-vdW is close kin to rev-vdW-DF2, so their agreement shows little. RPBE has no dispersion, so it binds large fragments too weakly, to the slab and to each other. A star marks what is adsorbed. Energies are electronic, with no zero-point energy unless they say so. PET-MAD ran with D3 dispersion. The slab is Al72Ru54, with its lowest 72 atoms held, in a cell of 1.61 nm² by 32.5 Å, with a dipole correction. Its k-mesh is 2×2 shifted for structures and 3×3 for energies, which are extrapolated from a Gaussian smearing of 0.2 eV. Each energy had a search for lower electronic states. rev-vdW-DF2's also tested for a magnet, and the other methods have spin only where it found one. In a bond or a structure the slab's atoms are marked (s) and the layer's (l), and z is from the slab's highest atom under the layer alone. Atoms count as bonded within 1.22 times the sum of their covalent radii plus 0.1 Å, and hollows of different stacking aren't told apart. Wavenumbers are with the slab held still, so by the reduced mass the stretch of a bond to one of its atoms is too low, by up to about half where that atom is much the lighter. The layer is held still too, so the stretch of a heavy atom's bond to one of its light atoms can be several times too low. The layer serves as the surface. Its atoms stay near their places in the lowest arrangement found in which all touch the slab, and none of the slab's moves by over about 1.8 Å. Each energy is taken against that layer alone. Whatever the equation names is added to the whole layer. Whether such a layer would form, or last at a process's temperature, isn't tested here. Each reactant and product is at its lowest found, in a cell of its own with the whole layer. But Ru(acac)2(CO)2* was sought by landing the free molecule, so a lower form may lie behind a barrier. A path may pass through such a form, and the values still count from the given one.", "the_layer_alone_in_rev-vdW-DF2": {"copies_by_their_bonds": {"Al to 4 Al and 1 Ru": 12, "Al to 4 Al": 6, "no bond to the slab": 6}, "contacts_of_bonding_length_between_copies": {"Al–Al": 60}}, "search": "The learned potential PET-MAD began 32 scans, and refined the lowest. DFT tried 2 of its lowest paths, and a lower one may exist. Moves between sites are taken to be faster than the step.", "known_errors": ["Against 15 barriers of small molecules on Ru, Rh, Ir and NiAl, derived from measurements (three are those of functionals that match molecular beams, one of them RPBE), the mean absolute error was 0.41 eV (46% of the mean size) in rev-vdW-DF2, 0.50 (55%) in r²SCAN+rVV10, 0.35 (39%) in optB88-vdW and 0.16 (18%) in RPBE. On average rev-vdW-DF2 put the 7 from the gas 0.56 eV (77%) too low, the 5 splittings on the surface 0.29 eV (31%) too low and the 3 recombinations 0.28 eV (22%) too high. In rev-vdW-DF2, 29 differences between them of over 0.2 eV (0.87 on average) were 58% off, and 86% had the right sign. So rev-vdW-DF2 missed our pass mark (0.2 eV and 25%, with differences under 50% off and 85% right in sign). RPBE met it. Trends between faces are barely tested. No measured case had a halogen, a precursor or a large ligand, or was on Mo or a silicide.", "In all 26 whole reactions that were checked against tabulated enthalpies (of metal halides, carbonyls and RuO₄), all four methods put the way from the gaseous precursor to the film too far uphill, by a mean 1.6 to 1.9 eV a molecule (47% to 57% of the mean size). Their spread doesn't show this error, and how it's shared among the steps is unknown.", "That check is of clean faces. Among spectators only two values were checked, water's binding among O on Ru and CO's barrier to burning among O on Rh (with 0.44 of a layer, against the measured 0.5), and the mean absolute error was 0.18 eV (20% of the mean size) in rev-vdW-DF2, 0.33 (37%) in r²SCAN+rVV10, 0.18 (21%) in optB88-vdW and 0.27 (30%) in RPBE. These are too few for a pass.", "A lower arrangement may exist. A fragment that is no step's reactant has seldom had such a start.", "Of 161 random states and tops on covered faces, a search twice as long from another seed found one lower by over 0.1 eV for 29 (18%), by 1.12 eV at most, and only a higher one for 25. It found one for 1 of the 2 that had none.", "In 14 random cases with no spin in the narrower cells, VASP's r²SCAN+rVV10 gave the saddles' heights over their two ends within 0.008 eV of this program's on average (1.0% of their mean size), and 0.04 eV at worst."], "outcome": "The top is a saddle that was converged on DFT's forces, with a negative curvature along its mode. DFT relaxations from its two sides gave the structures before and after it. Those could stop at 0.05 eV/Å, so either may be a shelf and no true minimum. It's the highest point of a path of several stages, not all of which DFT followed. The reactants are still whole on both sides of this saddle, so it only changes how they're bound. A further search went on from there towards the products, and its top lies 1.54 eV lower in rev-vdW-DF2.", "top_above_the_reactants_eV": {"covered": {"rev-vdW-DF2": 0.39, "r²SCAN+rVV10": 0.36, "optB88-vdW": 0.41, "RPBE": 0.17, "range": "0.24 eV, 72% of their mean size (0.05 eV without RPBE)"}, "clean": {"rev-vdW-DF2": 0.81, "r²SCAN+rVV10": 0.92, "optB88-vdW": 0.78, "RPBE": 0.81}}, "top_above_the_free_molecule_eV": {"covered": {"rev-vdW-DF2": -1.11, "r²SCAN+rVV10": -1.3, "optB88-vdW": -1.38, "RPBE": 0.69, "range": "2.07 eV, 185% of their mean size (0.27 eV without RPBE)", "signs": "differ, but only by RPBE's"}, "clean": {"rev-vdW-DF2": -3.7, "r²SCAN+rVV10": -3.53, "optB88-vdW": -4.08, "RPBE": -1.38}}, "rise_of_the_top_from_the_clean_face_eV": {"rev-vdW-DF2": 2.59, "r²SCAN+rVV10": 2.24, "optB88-vdW": 2.7, "RPBE": 2.07, "range": "0.63 eV, 26% of their mean size (0.46 eV without RPBE)", "signs": "agree"}, "rates": {"about": "By transition-state theory, at kT/h over the highest in free energy of the top and the two sides, with no tunnelling, diffusion or count of equivalent paths. Where two fragments meet, a constant is per site, and is to be multiplied by both coverages. The adsorbate's atoms vibrate harmonically on a rigid slab, with imaginary modes and those under 50 cm⁻¹ raised to that, which understates the entropy of what is loosely bound. They leave out the layer's own vibrations and the entropy of its arrangements. The products apart have no energy here, so no rise to them is counted.", "°C": [200, 300, 400], "forward": {"rev-vdW-DF2_zero_point_change_to_the_top_eV": -0.01, "rev-vdW-DF2_prefactor_over_the_top_at_300_°C_per_s": "1.0e+13", "log10_rate_constant_per_s": {"rev-vdW-DF2": [8.9, 9.6, 10.2], "r²SCAN+rVV10": [9.2, 9.9, 10.4], "optB88-vdW": [8.7, 9.5, 10.0], "RPBE": [11.2, 11.5, 11.8], "range": [2.5, 2.0, 1.8], "range_without_RPBE": [0.5, 0.4, 0.4]}}, "from_the_gas": {"about": "Of an ideal gas that is trapped at every collision, and then either leaves or takes this step, on 15 sites a nm².", "collisions_per_site_and_s_at_10_Pa": [4300.0, 3900.0, 3600.0], "log10_chance_per_collision": {"rev-vdW-DF2": [0.0, 0.0, 0.0], "r²SCAN+rVV10": [0.0, 0.0, 0.0], "optB88-vdW": [0.0, 0.0, 0.0], "RPBE": [-14.3, -13.0, -12.0], "range": [14.3, 13.0, 12.0], "range_without_RPBE": [0.0, 0.0, 0.0]}}}, "in_rev-vdW-DF2": {"apart": {"Ru(acac)2(CO)2*": "Ru to 2 Al; O to 1 Al (×2); C to 3 Al; O to 2 Al"}, "along_the_path": {"before": {"eV_against_the_top_on_the_structures_mesh": -0.19, "parting_Ru1–O15_Å": 2.09, "bonded": "O to 1 Al (×2); C to 1 Al"}, "top": {"eV_against_the_top_on_the_structures_mesh": 0.0, "parting_Ru1–O15_Å": 2.12, "bonded": "Ru to 1 Al; O to 1 Al (×2); C to 1 Al"}, "after": {"eV_against_the_top_on_the_structures_mesh": -0.56, "parting_Ru1–O15_Å": 2.13, "bonded": "Ru to 2 Al; O to 1 Al (×2); C to 1 Al"}}, "at_the_top": {"bonds_to_the_slab_Å": {"Ru1–Al(l)": [3.1], "O7–Al(l)": [1.83], "C20–Al(l)": [2.07], "O21–Al(l)": [1.77]}, "own_bonds_Å": {"C2–C6": 1.5, "C6–O7": 1.32, "C6–C8": 1.38, "C8–C10": 1.43, "C10–C11": 1.51, "Ru1–O15": 2.12, "C10–O15": 1.26, "C16–C20": 1.53, "Ru1–O21": 2.13, "C20–O21": 1.49, "C20–C22": 1.5, "C22–C24": 1.37, "C24–C25": 1.51, "Ru1–O29": 2.05, "C24–O29": 1.33, "Ru1–C30": 1.84, "C30–O31": 1.17, "Ru1–C32": 1.86, "C32–O33": 1.16}, "bader_charge_e": -2.0, "bader_charges_e": {"Ru1": 1.14, "C2": 0.01, "C6": 0.65, "O7": -1.35, "C8": -0.04, "C10": 0.83, "C11": 0.01, "O15": -1.11, "C16": 0.03, "C20": -0.16, "O21": -1.27, "C22": -0.07, "C24": 0.6, "C25": 0.03, "O29": -1.03, "C30": 0.88, "O31": -1.15, "C32": 0.95, "O33": -1.11}, "work_function_eV": {"the_layer_alone": 4.27, "with_it": 4.19}, "wavenumbers_cm-1": "67i 19 33 36 47 53 62 64 69 78 94 104 105 129 130 138 149 157 172 192 197 201 205 238 245 264 275 314 363 379 430 457 462 474 482 498 504 515 527 535 556 577 622 626 633 650 685 724 763 790 887 921 930 935 982 998 1001 1008 1009 1014 1016 1060 1134 1168 1185 1234 1318 1339 1341 1344 1344 1364 1403 1412 1415 1418 1424 1428 1429 1433 1508 1533 1576 1913 1993 2901 2921 2933 2948 2949 2987 2993 3004 3016 3023 3041 3042 3055 3105", "structure_Å": "Ru1 0.00 0.00 5.91; C2 4.84 0.43 5.54; H3 4.76 1.53 5.55; H4 5.17 0.15 4.53; H5 5.60 0.13 6.27; C6 3.51 -0.18 5.85; O7 2.50 0.12 5.06; C8 3.38 -1.06 6.90; H9 4.29 -1.29 7.46; C10 2.21 -1.79 7.28; C11 2.36 -2.90 8.29; H12 1.69 -3.73 8.02; H13 3.39 -3.27 8.36; H14 2.04 -2.53 9.27; O15 1.04 -1.59 6.86; C16 -1.29 -3.59 5.84; H17 -0.44 -4.12 5.37; H18 -2.09 -4.32 6.02; H19 -0.96 -3.18 6.81; C20 -1.81 -2.47 4.93; O21 -0.65 -1.58 4.64; C22 -2.91 -1.68 5.55; H23 -3.94 -1.81 5.19; C24 -2.72 -0.82 6.60; C25 -3.87 -0.09 7.24; H26 -3.84 -0.24 8.33; H27 -4.84 -0.43 6.86; H28 -3.78 1.00 7.07; O29 -1.54 -0.55 7.15; C30 -0.98 1.37 5.16; O31 -1.61 2.28 4.80; C32 0.67 1.27 7.08; O33 1.09 2.06 7.82; Al(l) -0.18 -1.08 3.01; Al(l) 1.96 0.89 3.49; Al(l) -2.44 -3.26 3.12"}}, "notes": ["Ru(acac)2(CO)2* is bound differently on the clean face (O to 1 Al (×4); C to 1 Al), so the two faces' values are of unlike states.", "Ru(acac)2(CO)2* is taken as it lands from the gas, with no full bond from its Ru to the slab. A form with one may be much lower, and may be the one in which it lands on another face.", "On the clean face, the saddle's mode hardly changes the reacting Ru–C distance, so it's mainly another motion, such as a turn, a slide or an approach to the slab.", "The two faces' tops are bound in unlike ways, so their difference includes a change of path.", "In RPBE the reactant lies above the free molecule at this structure, so barriers and rates from that state mean little there."], "doubts": ["Some of these results are doubtful; see the notes after them."], "notes_on_the_results": {"doubts": ["Ru(acac)2(CO)2* had the program's warning on its electronic state: density in vacuum.", "In rev-vdW-DF2 2 of 5 starts of Ru(acac)2(CO)2* didn't stay as they were. The lowest of those became Ru(acac)(CO)2* + acac*, 2.24 eV below the given state, which may be short-lived.", "The layer itself may not last. In rev-vdW-DF2 a structure of it in which a copy rose out of contact with the slab lay 0.27 eV lower, and was set aside."]}, "run_times": ["a search for a fragment's layers with the learned potential PET-MAD (162 atoms): 1,801 s on 16 vCPUs (AMD EPYC).", "anneals by molecular dynamics, and relaxations with a learned potential, and not DFT (150 atoms): 136 s on one shared H100.", "relaxations with a learned potential, and not DFT (150 atoms): 1 s on one shared H100.", "rev-vdW-DF2 relaxation of a slab in our DFT code, 4 runs (150 atoms): 68 to 233 s each on 16 vCPUs (AMD EPYC, Intel Xeon).", "rev-vdW-DF2 single point on a slab in our DFT code, with a search for lower electronic states, 3 runs (150 atoms): 96 to 552 s each on 16 vCPUs (AMD EPYC, Intel Xeon).", "a search for a fragment's poses with the learned potential PET-MAD (183 atoms): 2,831 s on 16 vCPUs (AMD EPYC).", "a search for a step's saddles with the learned potential PET-MAD, 2 runs (183 atoms): 2,515 to 3,193 s each on 16 vCPUs (AMD EPYC).", "rev-vdW-DF2 search for a saddle and its ends in our DFT code, with the learned potential PET-MAD choosing the steps, 3 runs (183 atoms): 1,517 to 35,152 s each on 16 vCPUs (AMD EPYC, Intel Xeon).", "r²SCAN+rVV10 single point on a slab in our DFT code, with a search for lower electronic states, 2 runs (150 to 183 atoms): 295 to 1,333 s each on 16 vCPUs (AMD EPYC, Intel Xeon).", "optB88-vdW single point on a slab in our DFT code, with a search for lower electronic states, 2 runs (150 to 183 atoms): 318 to 342 s each on 16 vCPUs (Intel Xeon).", "RPBE single point on a slab in our DFT code, with a search for lower electronic states, 2 runs (150 to 183 atoms): 125 to 311 s each on 16 vCPUs (Intel Xeon).", "rev-vdW-DF2 relaxation of a held top in our DFT code, with the learned potential PET-MAD choosing the steps (183 atoms): 510 s on 16 vCPUs (AMD EPYC).", "a run of our DFT code that needed more memory (183 atoms): 302 s on 16 vCPUs (AMD EPYC).", "rev-vdW-DF2 single point on a slab in our DFT code, with a search for lower electronic states (183 atoms): 330 s on 32 vCPUs (AMD EPYC).", "rev-vdW-DF2 force constants of an adsorbate by finite differences in our DFT code, 6 runs (183 atoms): 1,097 to 2,098 s each on 16 vCPUs (AMD EPYC, Intel Xeon)."]}